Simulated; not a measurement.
{"formula": "Mg4GeSi", "space_group": "R-3m", "property": "lattice thermal conductivity", "of": {"temperature_K": 300}, "method": {"name": "the phonons' Boltzmann equation with three-phonon, four-phonon and isotope scattering, and wave-like tunnelling between branches, on forces from r²SCAN", "program": "The DFT code, phono3py 4.13 and FourPhonon 1.3, with our own scripts for the force constants", "known_error": "In our test of r²SCAN near 300 K on 44 crystals that are bonded in three dimensions, it lay typically 13% above single crystals' measured values and 50% above polycrystals', and one in ten was off by a factor of 2."}, "notes": ["Ge and Si are ordered here on sites with like surroundings, over which a real sample may mix them at random. The conductivity is the ordered model's. Scattering by disorder is left out, so the disordered alloy's may be several times lower, above all where it mixes unlike masses.", "The conductivity is a mean over directions, for the perfect lattice as it is at 0 K, whether or not that survives to this temperature.", "The force constants were fitted to the forces in 124 randomly displaced supercells, with Born charges found by perturbation theory with r²SCAN.", "The strongest bonds set the cubic forces' share, which says little of a loosely held atom.", "The carriers' medians are weighted by the heat that each mode carries, and that of the free path needn't be the product of the other two. These medians follow whichever modes still carry the heat, so more scattering can raise them.", "Branches are counted from the lowest at each wavevector.", "The phonons' mesh has 2,025 wavevectors, and a listed mode's share of the heat is that of all its equivalent wavevectors together. The modes nearest Γ also stand for the longer waves that the mesh misses, so their shares, and those of the lowest frequencies, depend on the mesh.", "Tunnelling between branches is in the conductivity, and is left out of the shares of the heat and of the medians.", "An element's sites are numbered in the order in which the structure lists them.", "Wavevectors q are in the reciprocal axes of the conventional cell."], "caution": "The crystal's structure or ground state is in some doubt; see the notes after the results.", "structure": {"cell": {"a": 4.492, "c": 21.999}, "sites": [["Mg", "6c", 0, 0, 0.1253], ["Mg", "6c", 0, 0, 0.3752], ["Ge", "3a", 0, 0, 0], ["Si", "3b", 0, 0, 0.5]], "relaxed_in": "r²SCAN", "starting_structure": "a calculated one from the Materials Project"}, "values": {"conductivity_W_per_m_K": 6.9, "conductivity_by_axis_W_per_m_K": {"a": 7.1, "b": 7.1, "c": 6.4}, "isotopically_pure_conductivity_W_per_m_K": 7.2, "conductivity_in_100_nm_grains_W_per_m_K": 4.8, "conductivity_by_axis_within_one_100_nm_grain_W_per_m_K": {"a": 5.0, "b": 5.0, "c": 4.4}, "frequency_below_which_heat_is_carried_in_100_nm_grains_cm-1": {"50%": 111, "90%": 231}, "percent_of_heat_by_the_lowest_three_branches_in_100_nm_grains": 57, "lattice_thermal_diffusivity_mm2_per_s": 3.9, "isochoric_heat_capacity_MJ_per_m3_K": 1.77, "heat_carriers": {"median_free_path_nm": 24, "median_speed_km_per_s": 3.3, "median_lifetime_ps": 7.0, "percent_of_heat_capacity_that_carries_half_the_heat": 1.7}, "frequency_below_which_heat_is_carried_cm-1": {"50%": 82, "90%": 219}, "percent_of_heat_by_frequency_cm-1": {"0 to 25": 9, "25 to 50": 18, "50 to 75": 18, "75 to 100": 14, "100 to 125": 10, "125 to 150": 7, "150 to 175": 4, "175 to 200": 6, "200 to 225": 6, "225 to 250": 5, "over 250": 4}, "percent_of_heat_by_branch": {"1": 19, "2": 26, "3": 23, "4": 4, "5": 5, "6": 2, "7 to 18": 20}, "modes_that_carry_the_most_heat": [{"branch": 3, "at": "q = (1/15, 0, 0)", "equivalent_wavevectors": 6, "frequency_cm-1": 38, "speed_km_per_s": 6.6, "lifetime_ps": 36, "percent_of_heat": 4.2}, {"branch": 2, "at": "q = (1/15, 0, 0)", "equivalent_wavevectors": 6, "frequency_cm-1": 25, "speed_km_per_s": 4.3, "lifetime_ps": 73, "percent_of_heat": 3.6}, {"branch": 3, "at": "q = (1/15, 0, 1/3)", "equivalent_wavevectors": 6, "frequency_cm-1": 52, "speed_km_per_s": 6.5, "lifetime_ps": 28, "percent_of_heat": 2.6}, {"branch": 1, "at": "q = (1/15, 0, 0)", "equivalent_wavevectors": 6, "frequency_cm-1": 24, "speed_km_per_s": 4.0, "lifetime_ps": 59, "percent_of_heat": 2.6}, {"branch": 3, "at": "q = (0, 1/15, 1/3)", "equivalent_wavevectors": 6, "frequency_cm-1": 51, "speed_km_per_s": 6.4, "lifetime_ps": 21, "percent_of_heat": 1.9}, {"branch": 2, "at": "q = (0, 1/15, 1/3)", "equivalent_wavevectors": 6, "frequency_cm-1": 33, "speed_km_per_s": 4.2, "lifetime_ps": 50, "percent_of_heat": 1.9}, {"branch": 3, "at": "q = (1/15, 1/15, 1/3)", "equivalent_wavevectors": 12, "frequency_cm-1": 73, "speed_km_per_s": 5.9, "lifetime_ps": 12, "percent_of_heat": 1.6}, {"branch": 3, "at": "q = (0, 0, 1/3)", "equivalent_wavevectors": 2, "frequency_cm-1": 34, "speed_km_per_s": 6.8, "lifetime_ps": 38, "percent_of_heat": 1.5}], "heat_capacity_weighted_anharmonic_linewidth_percent_of_frequency": 1.3, "cubic_forces_at_classical_thermal_displacements_percent_of_harmonic": 20, "four_phonon_percent_of_heat_carrying_phonons_scattering": 6, "tunnelling_percent_of_conductivity": 3}, "ground_state": {"method": "r²SCAN", "program": "dft", "energy_above_hull_meV_per_atom": 0, "magnetic_order": "none"}, "notes_on_the_results": {"notes": ["The conductivity would be 6% higher without four-phonon scattering, and 1% lower in the relaxation-time approximation.", "Our own correction for the longest sound waves, which phono3py's mesh samples poorly, gives 10% of the conductivity.", "The grains' walls are taken to scatter every phonon. The conductivity in grains includes 0.23 W/(m K) of tunnelling, which was calculated again with the walls' scattering added to the modes' widths. The values by axis within one grain include tunnelling.", "Tunnelling isn't calculated again for the mean values without four-phonon scattering and with one isotope of each element, but is held at 0.22 W/(m K).", "By the fitted force constants, the lowest optical mode at Γ is 109 cm⁻¹, moving the atoms mostly perpendicular to c, with 43% of its kinetic energy on Mg (35% on Mg1), 33% on Ge and 24% on Si; and the lowest mode of the waves that double the cell, at q = (0, 0, 3/2), is 72 cm⁻¹, moving the atoms mostly perpendicular to c, with 67% of its kinetic energy on Ge and 33% on Mg (32% on Mg2). A mode can be low because its atoms are heavy, so these shares needn't show which atom is held most loosely.", "A separate calculation of its harmonic spectrum, by frozen waves, found no imaginary mode at its own wavevectors.", "The remaining notes are on the crystal's structure and ground state.", "In r²SCAN, a gap as narrow as this crystal's is often half the real one, or less."]}, "run_times": {"this_property": ["Drawing of randomly displaced supercells: 1 s on 4 vCPUs (AMD EPYC).", "r²SCAN single point, 110 runs: from 9 s (18 atoms, 16 k-points) to 23 s (30 atoms, 12 k-points) on 4 vCPUs, summing to 29 min.", "r²SCAN single point, 18 runs: from 7 s (30 atoms, 16 k-points) to 13 s (30 atoms, 18 k-points) on 16 vCPUs, summing to 2.9 min.", "r²SCAN DFPT permittivity and Born charges with their ground state (6 atoms, 196 k-points, 784-point k-mesh for the density and further k-points of its own for the field's response): 25 s on 16 vCPUs (AMD EPYC).", "phono3py and FourPhonon, phonon Boltzmann transport with three-phonon scattering and randomly sampled four-phonon processes, after a fit of force constants to given forces (6 atoms, 2,025 three-phonon q-points): 2.5 min on 16 vCPUs (AMD EPYC).", "Together these used 3.5 vCPU-hours."]}}